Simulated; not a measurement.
{"formula": "Na2Li(NH2)3", "space_group": "P4_2/m", "property": "point defect", "of": {"defect": "Mg on Li's site"}, "method": {"name": "HSE06 supercell at one k-point, with the atoms held where r²SCAN left them after a search in PBEsol, and corrected for its size", "program": "VASP 6.6.1, with our DFT code for the band gap and the permittivities, and pydefect 0.10.1 for the correction"}, "notes": ["Charges from +1 to −1 were calculated, in a supercell of 96 atoms whose images lie 8.8 Å apart. There, at one mean-value k-point, away from Γ, VASP relaxed ten defect structures with PBEsol, and then, with r²SCAN, the best at each charge that the defect held. A relaxation stops, often at its first step in the second functional, once it is predicted to gain under 4 meV more in the first or 8 meV in the second, and that gain is counted. One that runs out of steps may have up to 50 meV left. The size correction (after Kumagai and Oba) uses a static permittivity of 14.7 to 16.1 by axis.", "Only the nearest neighbours are listed, so longer bonds may be left out.", "The remaining notes are on the crystal's structure and ground state.", "The gap in r²SCAN is typically 20 to 30% too narrow, by our tests."], "caution": "Some of these results are doubtful; see the notes after them.", "structure": {"cell": {"a": 6.2, "c": 10.866}, "sites": [["Na", "2a", 0, 0, 0], ["Na", "2f", 0.5, 0.5, 0.25], ["Na", "4i", 0, 0.5, 0.1425], ["Li", "4j", 0.3578, 0.3473, 0], ["N", "4j", 0.2742, 0.6607, 0], ["N", "8k", 0.2015, 0.7236, 0.3389], ["H", "8k", 0.0557, 0.6554, 0.3586], ["H", "8k", 0.1652, 0.1627, 0.2266], ["H", "8k", 0.2432, 0.3082, 0.4263]], "relaxed_in": "r²SCAN", "starting_structure": "a calculated one from the Materials Project"}, "values": {"host_band_gap_eV": 3.99, "stable_charges": [1, 0], "transition_levels": [{"charges": "+1/0", "above_valence_band_eV": 3.96, "below_conduction_band_eV": 0.03, "kind": "shallow donor"}]}, "ground_state": {"method": "r²SCAN", "program": "our DFT code", "energy_above_hull_meV_per_atom": 0, "magnetic_order": "none"}, "notes_on_the_results": {"notes": ["VASP then ran HSE06 on two of the defect's structures and on the perfect cell, with the atoms held. Those are the states that were stable in r²SCAN or might become so, and the hybrid hasn't tested any other charge. The valence-band top is the perfect cell's highest level, moved by r²SCAN's step from its k-point to the true top, and the gap of 4.0 eV is HSE06's by our DFT code.", "As the Fermi level rises through the gap, the defect's charge goes from +1 to 0. (+1/0) is shallow: no deeper state of its electron was found, and a hydrogen-like model with a calculated band mass of 0.47 free-electron masses binds it by roughly 0.026 eV. No negative state was found to be stable in the gap.", "Counting from the valence-band top, the study from r²SCAN's energies, in the same gap, has (+1/0) shallow, about 0.026 eV from the conduction-band bottom by a hydrogen-like model.", "At a charge of +1, it has 4 N at 2.02 to 2.08 Å and 4 H at 2.50 to 2.54 Å, where Li had 4 N at 2.01 to 2.28 Å and 4 H at 2.31 to 2.37 Å.", "In HSE06 some of the charge is in a band at a charge of 0, so that state is left out.", "At a charge of −1 the extra electrons spread widely from each of the search's usual starting structures that settled in PBEsol, whose conduction band lies too low. So four distorted starting structures were relaxed again at a k-point where that band lies 0.78 eV higher. None gave a settled structure with those electrons localised in the gap. A DX centre isn't ruled out.", "These further numbers aren't settled. A state at a charge of 0 isn't counted, since some of the charge is in a band. If it is counted, then by HSE06's own states, at +1 and 0, (+1/0) lies 0.19 eV inside the conduction band. The energy of so spread an electron depends on the cell. At its one k-point, the perfect crystal's lowest empty level lies 0.55 eV above the conduction-band bottom, and the electron gains up to 0.16 eV by exchange with itself.", "A shallow level's depth isn't the hybrid's own, since the model takes its mass and permittivity from the study in r²SCAN. HSE06 often makes so wide a gap too narrow, by a few tenths of an eV or, in the widest, by over 2 eV, so levels may lie further from one edge or both than is given, and one just inside the true gap may be missed."], "on_the_method": {"known_error": "Twenty donors' levels were 0.13 eV from measured ones on average, but the eight deeper than 0.1 eV were 0.3 off and the worst 1.2."}}, "run_times": {"this_property": ["Our DFT code, r²SCAN single point (48 atoms, 36 k-points): 14 s on 4 vCPUs (Intel Xeon).", "Our DFT code, HSE06 single point with band energies (48 atoms, 18 k-points, bands at 1 k-point): 89 s on 16 vCPUs (Intel Xeon).", "Our DFT code, r²SCAN single point with band energies (48 atoms, 75 k-points, bands at 4 k-points): 7 s on 16 vCPUs (Intel Xeon).", "Our DFT code, r²SCAN DFPT Γ-point phonons, permittivity and Born charges with their ground state (48 atoms, 36 k-points, further k-points of its own for the field's response): 76 s on 16 vCPUs (AMD EPYC).", "pydefect, finite-size charge corrections, 10 runs: 2 s each on 4 vCPUs (Intel Xeon), summing to 20 s.", "Its runs, timed or not, include those on the perfect crystal, and the semilocal search for the defect's structures."]}}